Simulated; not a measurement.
{"formula": "KYO2", "space_group": "R-3m", "property": "lattice thermal conductivity", "of": {"temperature_K": 300}, "method": {"name": "the phonons' Boltzmann equation with three-phonon, four-phonon and isotope scattering, and wave-like tunnelling between branches, on forces from r²SCAN", "program": "Our DFT code, phono3py 4.13 and FourPhonon 1.3, with our own scripts for the force constants", "known_error": "In our test of r²SCAN near 300 K on 44 crystals that are bonded in three dimensions, it lay typically 13% above single crystals' measured values and 50% above polycrystals', and one in ten was off by a factor of 2."}, "notes": ["The crystal is taken as perfectly ordered, and any mixing of its elements on one kind of site, as in a solid solution, would usually lower the conductivity, and greatly if their masses differ widely.", "The conductivity is a mean over directions, for the perfect lattice as it is at 0 K, whether or not that survives to this temperature.", "The force constants were fitted to the forces in 108 randomly displaced supercells, with Born charges found by perturbation theory in our DFT code with r²SCAN.", "The strongest bonds set the cubic forces' share, which says little of a loosely held atom.", "The carriers' medians are weighted by the heat that each mode carries, and that of the free path needn't be the product of the other two. These medians follow whichever modes still carry the heat, so more scattering can raise them.", "The carriers' speed along a direction is only its part that way, and the figures that name no direction are of the mean.", "Branches are counted from the lowest at each wavevector.", "The phonons' mesh has 3,969 wavevectors, and a listed mode's share of the heat is that of all its equivalent wavevectors together. The modes nearest Γ also stand for the longer waves that the mesh misses, so their shares, and those of the lowest frequencies, depend on the mesh.", "Tunnelling between branches is in the conductivity, and is left out of the shares of the heat and of the medians.", "The grains' walls are taken to scatter every phonon. The values by axis within one grain have the bulk crystal's tunnelling.", "Wavevectors q are in the reciprocal axes of the conventional cell.", "The remaining notes are on the crystal's structure and ground state.", "The gap in r²SCAN is typically 20 to 30% too narrow, by our tests."], "structure": {"cell": {"a": 3.456, "c": 18.581}, "sites": [["K", "3a", 0, 0, 0], ["Y", "3b", 0, 0, 0.5], ["O", "6c", 0, 0, 0.2288]], "relaxed_in": "r²SCAN", "starting_structure": "a calculated one from the Materials Project"}, "values": {"conductivity_W_per_m_K": 8.9, "conductivity_by_axis_W_per_m_K": {"a": 11, "b": 11, "c": 4.7}, "isotopically_pure_conductivity_W_per_m_K": 8.9, "conductivity_in_100_nm_grains_W_per_m_K": 6.5, "conductivity_by_axis_within_one_100_nm_grain_W_per_m_K": {"a": 8.2, "b": 8.2, "c": 3.1}, "frequency_below_which_heat_is_carried_in_100_nm_grains_cm-1": {"50%": 118, "90%": 249}, "percent_of_heat_by_the_lowest_three_branches_in_100_nm_grains": 61, "lattice_thermal_diffusivity_mm2_per_s": 4.0, "isochoric_heat_capacity_MJ_per_m3_K": 2.22, "heat_carriers": {"median_free_path_nm": 19, "median_speed_km_per_s": 3.3, "median_lifetime_ps": 6.2, "percent_of_heat_capacity_that_carries_half_the_heat": 2.9}, "heat_carriers_along_the_best_direction": {"median_speed_km_per_s": 2.6, "median_lifetime_ps": 5.4, "percent_of_heat_capacity_that_carries_half_the_heat": 2.1}, "heat_carriers_along_the_worst_direction": {"median_speed_km_per_s": 2.3, "median_lifetime_ps": 9.8, "percent_of_heat_capacity_that_carries_half_the_heat": 0.51}, "frequency_below_which_heat_is_carried_cm-1": {"50%": 98, "90%": 215}, "percent_of_heat_by_frequency_cm-1": {"0 to 50": 23, "50 to 100": 28, "100 to 150": 26, "150 to 200": 11, "200 to 250": 5, "250 to 300": 1, "300 to 350": 3, "over 350": 3}, "percent_of_heat_by_branch": {"1": 16, "2": 30, "3": 23, "4": 10, "5": 10, "6": 4, "7 to 12": 7}, "modes_that_carry_the_most_heat": [{"branch": 3, "at": "q = (1/21, 0, 0)", "equivalent_wavevectors": 6, "frequency_cm-1": 37, "speed_km_per_s": 6.9, "lifetime_ps": 55, "percent_of_heat": 5.1}, {"branch": 2, "at": "q = (1/21, 0, 0)", "equivalent_wavevectors": 6, "frequency_cm-1": 22, "speed_km_per_s": 4.2, "lifetime_ps": 95, "percent_of_heat": 3.2}, {"branch": 2, "at": "q = (1/21, 0, 1/3)", "equivalent_wavevectors": 6, "frequency_cm-1": 31, "speed_km_per_s": 3.9, "lifetime_ps": 65, "percent_of_heat": 1.9}, {"branch": 1, "at": "q = (1/21, 0, 1/3)", "equivalent_wavevectors": 6, "frequency_cm-1": 28, "speed_km_per_s": 3.6, "lifetime_ps": 69, "percent_of_heat": 1.7}, {"branch": 2, "at": "q = (0, 1/21, 1/3)", "equivalent_wavevectors": 6, "frequency_cm-1": 32, "speed_km_per_s": 3.9, "lifetime_ps": 59, "percent_of_heat": 1.7}, {"branch": 3, "at": "q = (1/21, 1/21, 1/3)", "equivalent_wavevectors": 12, "frequency_cm-1": 68, "speed_km_per_s": 6.2, "lifetime_ps": 10, "percent_of_heat": 1.1}, {"branch": 3, "at": "q = (1/21, 1/21, 0)", "equivalent_wavevectors": 6, "frequency_cm-1": 63, "speed_km_per_s": 6.5, "lifetime_ps": 16, "percent_of_heat": 1.0}, {"branch": 3, "at": "q = (0, 1/21, 1/3)", "equivalent_wavevectors": 6, "frequency_cm-1": 46, "speed_km_per_s": 5.8, "lifetime_ps": 16, "percent_of_heat": 1.0}], "heat_capacity_weighted_anharmonic_linewidth_percent_of_frequency": 1.7, "cubic_forces_at_classical_thermal_displacements_percent_of_harmonic": 17, "four_phonon_percent_of_heat_carrying_phonons_scattering": 8, "tunnelling_percent_of_conductivity": 2}, "ground_state": {"method": "r²SCAN", "program": "our DFT code", "energy_above_hull_meV_per_atom": 0, "magnetic_order": "none"}, "repeats": [{"of": "the phonons' Boltzmann equation", "report": ["Lattice thermal conductivity at 300 K: 9.03 W/(m K), as a mean over directions. phono3py solved the phonons' Boltzmann equation with three-phonon and isotope scattering, and FourPhonon's rates of four-phonon scattering. The force constants were fitted to the forces of VASP's r²SCAN in 108 randomly displaced supercells, with Born charges found by perturbation theory in our DFT code with r²SCAN. VASP repeated the displaced supercells, on our DFT code's structure, and its restoring forces differ by 0.5%. The whole fit was made again, to its forces alone.", "It is 11.2 in the plane of a and b, and 4.69 along c.", "The heat capacity is 2.22 MJ/(m³ K). In displacements as large as classical thermal motion's, the cubic forces are 17% of the harmonic ones. The strongest bonds set that figure, which says little of a loosely held atom. Over all the modes, most of which carry little heat, the phonons' widths are on average 1.7% of their frequencies. Four-phonon collisions make 8% of the scattering of those that carry the heat.", "Half of the heat is carried by phonons below 98 cm⁻¹, and nine tenths below 215, in a spectrum that reaches 543. Half is carried by free paths of over 19 nm, in modes that hold 2.9% of the heat capacity. Half is carried by phonons that are faster than 3.3 km/s, and half by those that live longer than 6.4 ps. These medians follow whichever modes still carry the heat, so more scattering can raise them. Those figures are of the mean over directions. In the worst one, half of the heat is carried by modes that hold 0.53% of the heat capacity, and the carriers' velocities have a median component that way of 2.3 km/s, and their lifetimes a median of 9.9 ps. In the best, those are 2.1%, 2.6 km/s and 5.6 ps.", "It would be 10% higher without four-phonon scattering, 1% higher with one isotope of each element, and 5% lower by relaxation times, which treat every collision as resisting the flow. Tunnelling between modes gives 2% of it, or 0.16 W/(m K), which is left out of the shares of the heat above. Our own correction for the longest sound waves, which phono3py's mesh samples poorly, gives 7% of it. In grains of 100 nm, whose walls scatter every phonon, it is 6.62 W/(m K), or 73% as much.", "Any Born charges are our DFT code's, and the same programs solved the Boltzmann equation for both."], "run_times": {"this_calculation": ["phono3py and FourPhonon, phonon Boltzmann transport with three-phonon scattering and randomly sampled four-phonon processes, after a fit of force constants to given forces (4 atoms, 3,969 three-phonon q-points): 3.3 min on 16 vCPUs (Intel Xeon)."]}}], "notes_on_the_results": {"notes": ["The conductivity would be 10% higher without four-phonon scattering, and 5% lower in the relaxation-time approximation.", "Our own correction for the longest sound waves, which phono3py's mesh samples poorly, gives 7% of the conductivity.", "By the fitted force constants, the lowest optical mode at Γ is 108 cm⁻¹, moving the atoms mostly perpendicular to c, with 74% of its kinetic energy on K and 23% on Y; and the lowest mode of the waves that double the cell, at q = (0, 0, 3/2), is 58 cm⁻¹, moving the atoms mostly perpendicular to c, with 79% of its kinetic energy on Y and 21% on O.", "A separate calculation of its harmonic spectrum, by frozen waves, found no imaginary mode at its own wavevectors."]}, "run_times": {"this_property": ["Our DFT code, r²SCAN single point, 108 runs: from 5 s (16 atoms, 2×2×2 k-mesh) to 18 s (32 atoms, 8 k-points) on 4 vCPUs (AMD EPYC), summing to 19 min.", "Our DFT code, r²SCAN single point, 4 runs (32 atoms, 18 k-points): 9 to 12 s each on 16 vCPUs (AMD EPYC), summing to 42 s.", "Our DFT code, r²SCAN DFPT permittivity and Born charges with their ground state (4 atoms, 196 k-points, further k-points of its own for the field's response): 11 s on 4 vCPUs (AMD EPYC).", "phono3py and FourPhonon, phonon Boltzmann transport with three-phonon scattering and randomly sampled four-phonon processes, after a fit of force constants to given forces (4 atoms, 3,969 three-phonon q-points): 4.1 min on 16 vCPUs (Intel Xeon)."]}}